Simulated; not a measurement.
{"formula": "ZrRhCu4", "space_group": "F-43m", "property": "orbital make-up of the electronic states", "method": {"name": "r²SCAN, with Löwdin's projections of the states", "program": "our DFT code", "known_error": "In our tests on 61 crystals, our DFT code and VASP agreed within 0.05 eV on a centre and 1 point on a share nine times in ten, but another choice of orbitals often changes a share by 10 to 60% of itself, and typically moves a centre by 0.1 eV, or by 0.3 for an early metal's d and 0.7 for a metal's p."}, "notes": ["Our DFT code projects the states on free atoms' orbitals, made orthogonal by Löwdin's method, and our own script averages over energy, so counts and shares are approximate.", "A shell's centre is the mean energy of the middle 80% of its filled states, over all its element's atoms, and its marks are the means around their 10% and 90% points. Its count includes its share of the bonds, so a formally empty shell has one too.", "Energies are from the Fermi level, and states are counted down to −12 eV, or −17 for Zr 4d. A shell may have gaps between its marks, so its centre is a mean and needn't be a level. Weight in a distant band can pull a mark far out, and the centre too.", "Densities of states are of both spins, and are converged to about 5%, except beside narrow peaks and in dips. Those at the Fermi level are averaged over about 0.1 eV, so beside a steep edge they take in its tail.", "The rest of the states lies in shells that aren't named, such as most elements' outer s, or in no orbital, as between the atoms. Most metals' empty p shells aren't projected on, so their neighbours' counts and shares take in part of that weight."], "structure": {"cell": {"a": 6.825}, "sites": [["Zr", "4a", 0, 0, 0], ["Rh", "4c", 0.25, 0.25, 0.25], ["Cu", "16e", 0.6244, 0.6244, 0.6244]], "relaxed_in": "r²SCAN", "starting_structure": "a calculated one from the Alexandria database"}, "values": {"filled_shells": {"Zr 4d": {"electrons_per_atom": 3.2, "centre_eV": -2.45, "lower_mark_eV": -5.2, "upper_mark_eV": -0.2}, "Rh 4d": {"electrons_per_atom": 8.5, "centre_eV": -2.0, "lower_mark_eV": -4.2, "upper_mark_eV": -0.8}, "Cu 3d": {"electrons_per_atom": 9.7, "centre_eV": -3.21, "lower_mark_eV": -4.6, "upper_mark_eV": -1.7}}, "states_at_the_fermi_level_per_eV_per_atom": 0.73, "mean_states_per_eV_per_atom_in_ranges_from_the_fermi_level": {"−1.5 to 0 eV": 1.09, "−0.3 to 0 eV": 0.66, "0 to 0.3 eV": 0.53, "0 to 1.5 eV": 0.33}, "shares_at_the_fermi_level_percent": {"Zr 4d": 35, "Cu 3d": 22, "Rh 4d": 13, "the rest": 31}, "states_at_the_fermi_level_per_eV_per_atom_of_its_element": {"Zr 4d": 1.52, "Rh 4d": 0.54, "Cu 3d": 0.24}}, "ground_state": {"method": "r²SCAN", "program": "our DFT code", "energy_above_hull_meV_per_atom": 0, "magnetic_order": "none"}, "notes_on_the_results": {"notes": ["Within 1.5 eV of the Fermi level the density of states, per eV and atom and averaged over about 0.1 eV, is highest (2.75) at −1.40 eV. It stays above half of that from −1.58 to −1.07 eV, which reaches beyond those 1.5 eV. Within 1.5 eV of the Fermi level it is lowest (0.006) at the upper end of that range."]}, "run_times": {"this_property": ["Our DFT code, r²SCAN single point with density of states (6 atoms, 9×9×9 k-mesh, 17×17×17 k-mesh for the density of states): 24 s on 4 vCPUs (AMD EPYC)."]}}